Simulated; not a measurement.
{"formula": "TlCuMnSe2", "space_group": "I-4m2", "property": "effective masses", "method": {"name": "r²SCAN without spin–orbit coupling or phonons, as the bare bands' conductivity masses, averaged over each edge's carriers at 300 K", "program": "The DFT code and BoltzTraP2 26.3.1", "known_error": "We have no test on magnets, whose masses depend strongly on the functional."}, "notes": ["A carrier's mass is the harmonic mean over directions.", "The distance to the next band is the least at one k-point, among the states within 0.1 eV of the edge.", "The masses are averaged over magnetic domains.", "Spin–orbit coupling on its heavy atoms can change the masses markedly.", "The moments are held in their order, which a real crystal may have lost at 300 K. Another order, even of nearly the same energy, can halve or double a heavy mass.", "Values are capped at 50 mₑ. A heavier mass is only rough, and the interpolation's noise can make it far too light.", "The remaining notes are on the crystal's structure and ground state.", "With spin–orbit coupling a gap in r²SCAN is usually too narrow, so it needn't be nearer the real one than the gap without.", "r²SCAN can choose the wrong magnetic order, or give one to a crystal that really has none."], "caution": "The crystal's structure or ground state is in some doubt; see the notes after the results.", "values": {"electron_mass_mₑ": 0.39, "electron_masses_by_direction_mₑ": {"in the ab plane": 0.3, "along c": 0.96}, "electron_density_of_states_mass_mₑ": 0.43, "effective_density_of_conduction_states_at_300_K_per_cm3": 7.1e+18, "distance_to_the_next_conduction_band_of_its_spin_eV": 0.11, "hole_mass_mₑ": 1.0, "hole_masses_by_direction_mₑ": {"in the ab plane": 0.68, "along c": "over 50"}, "hole_density_of_states_mass_mₑ": 2.4, "effective_density_of_valence_states_at_300_K_per_cm3": 9.5e+19, "distance_to_the_next_valence_band_of_its_spin_eV": 0.09}, "structure": {"cell": {"a": 4.048, "c": 13.956}, "sites": [["Tl", "2a", 0, 0, 0], ["Cu", "2c", 0, 0.5, 0.25], ["Mn", "2d", 0, 0.5, 0.75], ["Se", "4e", 0, 0, 0.357]], "relaxed_in": "r²SCAN", "starting_structure": "a calculated one from the Materials Project"}, "ground_state": {"method": "r²SCAN", "program": "dft", "energy_above_hull_meV_per_atom": 0, "magnetic_order": "antiferromagnetic"}, "notes_on_the_results": {"notes": ["Holes: 0.68 mₑ in the ab plane and 70 along c, with a harmonic mean of 1.01. Their density-of-states mass, with all bands and valleys, is 2.43 mₑ. At the edge's own wavevector, the next band of its spin lies 0.14 eV lower. Among the states within 0.1 eV of the edge, that vertical distance falls to about 0.09 eV.", "The magnetic cell is twice as large as the crystal's primitive cell. That folds the bands, so the next band can be the same one, brought from another wavevector.", "The remaining notes are on the crystal's structure and ground state.", "Without a U, the gap in r²SCAN of a compound with moments on an open d shell can be several times too narrow."]}, "run_times": {"this_property": ["r²SCAN single point with band energies, 6 runs (10 atoms, 160 k-points, spin-polarised): from 20 s (bands at 50 k-points) to 65 s (bands at 320 k-points) on 16 vCPUs (AMD EPYC), summing to 4.6 min.", "r²SCAN single point with band energies (10 atoms, 160 k-points, bands at 1 k-point, spin-polarised): 33 s on 4 vCPUs (AMD EPYC).", "BoltzTraP2, band interpolation and Boltzmann transport (10 atoms, 10 bands, 666 irreducible k-points): 27 s on 4 vCPUs (AMD EPYC).", "Together these used 78 vCPU-minutes."]}}